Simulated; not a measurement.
{"formula": "Ti2In2C", "space_group": "R-3m", "property": "electric field gradients and quadrupole couplings", "method": {"name": "r²SCAN", "program": "dft", "known_error": "In our tests on 74 crystals, 83 quadrupole couplings of various elements lay typically 10% from the measured ones, and within 25% four times in five, though small ones can be far off."}, "notes": ["The gradients are for atoms at rest. Vzz is the tensor's principal value of largest size. A coupling is the size of eQVzz/h, for the isotope's tabulated quadrupole moment Q (Stone, IAEA, INDC(NDS)-0833, 2021).", "Spin–orbit coupling is left out, which can move the gradients at and beside In. In our tests it moved some heavy elements' by next to nothing, and Bi's in Bi₂Se₃ by over half."], "caution": "Some of these results are doubtful; see the notes after them.", "values": {"sites": {"Ti": {"Vzz_1e21_V_per_m2": 2.48, "asymmetry": 0.0, "isotope": "49Ti", "quadrupole_coupling_size_MHz": 14.8, "highest_NQR_line_MHz": 3.17}, "In": {"Vzz_1e21_V_per_m2": -19.8, "asymmetry": 0.0, "Vzz_axis": "along c (towards a neighbouring In)", "isotope": "115In", "quadrupole_coupling_size_MHz": 369, "highest_NQR_line_MHz": 61.5}, "C": {"Vzz_1e21_V_per_m2": 0.21, "asymmetry": 0.0}}}, "structure": {"cell": {"a": 3.176, "c": 29.318}, "sites": [["Ti", "6c", 0, 0, 0.2961], ["In", "6c", 0, 0, 0.4518], ["C", "3a", 0, 0, 0]], "relaxed_in": "r²SCAN", "starting_structure": "a calculated one from the Alexandria database"}, "ground_state": {"method": "r²SCAN", "program": "dft", "energy_above_hull_meV_per_atom": 34, "magnetic_order": "none"}, "notes_on_the_results": {"notes": ["By Löwdin's projections, In's p orbital along the axis of Vzz holds 0.89 electrons, and the two across it 0.62 each on average. These counts move charge from anions to cations, so they compare only between sites with like neighbours, and to about 0.03 electron. In our tests such counts followed large changes of a gradient, but not always those of about 10%.", "At Ti and C, a coarser mesh of k-points may change the gradient by up to a quarter, or by 0.04 × 10²¹ V/m² where it is small."]}, "run_times": {"this_property": ["r²SCAN single point with electric field gradients (5 atoms, 5,292 k-points): 10 s on 16 vCPUs (AMD EPYC).", "r²SCAN single point with electric field gradients (5 atoms, 2,700 k-points): 17 s on 4 vCPUs (AMD EPYC).", "r²SCAN single point (5 atoms, 1,024 k-points): 10 s on 4 vCPUs (AMD EPYC).", "Together these used 4.5 vCPU-minutes."]}}